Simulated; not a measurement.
{"formula": "Zr2NiPdSn2", "space_group": "Pm", "property": "effective masses", "method": {"name": "r²SCAN without spin–orbit coupling or phonons, as the bare bands' conductivity masses, averaged over each edge's carriers at 300 K", "program": "The DFT code and BoltzTraP2 26.3.1", "known_error": "We have no test on the edges of a gap that may lie between d levels, whose masses depend strongly on the functional."}, "notes": ["A carrier's mass is the harmonic mean over directions.", "The distance to the next band is the least at one k-point, among the states within 0.1 eV of the edge.", "Coordinates of k are in the reciprocal axes of the conventional cell.", "The remaining notes are on the crystal's structure and ground state.", "In an intermetallic compound, boride, carbide or silicide of a transition metal, the gap in r²SCAN can be too wide as well as too narrow."], "values": {"electron_mass_mₑ": 0.66, "electron_masses_by_direction_mₑ": {"at 20° from the normal to the bc plane": 0.46, "along b": 0.83, "at 5° from [10−1]": 0.86}, "electron_density_of_states_mass_mₑ": 0.67, "effective_density_of_conduction_states_at_300_K_per_cm3": 1.4e+19, "conduction_bottom_at": "zone-boundary point k = (0.5, 0.5, −0.5)", "distance_to_the_next_conduction_band_eV": 0.17, "hole_mass_mₑ": 1.1, "hole_masses_by_direction_mₑ": {"along b": 0.71, "at 2° from a": 0.93, "at 2° from the normal to the ab plane": 4.0}, "hole_density_of_states_mass_mₑ": 1.9, "effective_density_of_valence_states_at_300_K_per_cm3": 6.7e+19, "valence_top_at": "Γ", "distance_to_the_next_valence_band_eV": 0.01}, "structure": {"cell": {"a": 7.651, "b": 4.408, "c": 14.629, "beta": 99.86}, "sites": [["Zr", "1a", 0, 0, 0], ["Zr", "1a", 0.2418, 0, 0.7486], ["Zr", "1a", 0.4896, 0, 0.4895], ["Zr", "1a", 0.7511, 0, 0.2488], ["Zr", "1b", 0.2361, 0.5, 0.2468], ["Zr", "1b", 0.4826, 0.5, 0.9946], ["Zr", "1b", 0.7398, 0.5, 0.7447], ["Zr", "1b", 0.9898, 0.5, 0.4891], ["Ni", "1a", 0.0559, 0, 0.1852], ["Ni", "1a", 0.3019, 0, 0.9342], ["Ni", "1a", 0.8049, 0, 0.43], ["Ni", "1b", 0.3021, 0.5, 0.4294], ["Pd", "1a", 0.5522, 0, 0.6812], ["Pd", "1b", 0.0531, 0.5, 0.682], ["Pd", "1b", 0.5551, 0.5, 0.1842], ["Pd", "1b", 0.8046, 0.5, 0.9346], ["Sn", "1a", 0.1186, 0, 0.3701], ["Sn", "1a", 0.3619, 0, 0.1207], ["Sn", "1a", 0.6102, 0, 0.8729], ["Sn", "1a", 0.8644, 0, 0.6132], ["Sn", "1b", 0.1211, 0.5, 0.8729], ["Sn", "1b", 0.3623, 0.5, 0.6129], ["Sn", "1b", 0.6169, 0.5, 0.3729], ["Sn", "1b", 0.8735, 0.5, 0.1239]], "relaxed_in": "r²SCAN", "starting_structure": "a calculated one from the Open Quantum Materials Database"}, "ground_state": {"method": "r²SCAN", "program": "dft", "energy_above_hull_meV_per_atom": 11, "magnetic_order": "none"}, "run_times": {"this_property": ["r²SCAN single point with band energies, 6 runs (24 atoms, 60 k-points): from 34 s (bands at 39 k-points) to 3.8 min (bands at 320 k-points) on 16 vCPUs (AMD EPYC), summing to 14 min.", "BoltzTraP2, band interpolation and Boltzmann transport (24 atoms, 9 bands, 749 irreducible k-points): 21 s on 4 vCPUs (Intel Xeon).", "Together these used 3.8 vCPU-hours."]}}